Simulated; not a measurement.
{"formula": "Ho2Pd2In", "space_group": "P4/mbm", "property": "optical response and colour of a metal", "method": {"name": "r²SCAN", "program": "our DFT code", "known_error": "In our tests on 21 metals, its reflectance near 633 nm missed the measured one by 4 percentage points in the median, but by 19 to 28 in copper, TiN and AuAl₂, and in an earlier test by 38 in VN."}, "notes": ["The spectrum is that of independent particles, without local fields or spin–orbit coupling. The free electrons' damping isn't calculated, but taken as 0.1 eV. The transitions between bands are smeared by 0.1 eV, and their lifetimes, which would smooth peaks and dips, are left out.", "A reflectance is a flat surface's at normal incidence, and the colour is that of its mirror reflection in daylight. They and ε are means over polarisations. The film is free-standing and has that mean ε, and the sunlight is AM1.5G. The sphere is far smaller than the wavelength, and a value for a range is a mean over photon energy.", "The 4f electrons of Ho are held in the core, so every transition from or to them is missing.", "The lowest plasmon is taken as the first energy at which ε₁ rises through zero with an ε₂ under 2, or under 5 if that zero is sharp. The strongest peak of energy loss can lie far higher. Over 8 eV ε₁ often grazes zero, so the plasmon can be many eV wide, and another zero could have counted. Its energy hasn't been tested against measurement.", "The remaining notes are on the crystal's structure and ground state.", "Ho is calculated as trivalent, with its 4f electrons held in the core, so their moment and levels are left out. Its PAW file is pslibrary's, regenerated with an added f projector that was set by agreement with VASP."], "caution": "The crystal's structure or ground state is in some doubt; see the notes after the results.", "values": {"unscreened_plasma_energy_of_free_electrons_eV": 3.82, "least_unscreened_plasma_energy_over_polarisations_eV": 3.43, "polarisation_of_plasmon_and_onset": "along c", "lowest_plasmon_eV": 12.89, "interband_onset_eV": null, "reflectance_percent": {"450 nm": 49, "550 nm": 48, "633 nm": 52, "650 nm": 53}, "permittivity_at_633_nm": {"ε1": -2.4, "ε2": 14}, "interband_ε2": {"0.5 eV": 76, "0.75 eV": 67, "1 eV": 38, "1.25 eV": 23, "1.5 eV": 18, "2 eV": 14, "3 eV": 11, "5 eV": 5.9}, "plasmonic_quality_−ε1/ε2_at_633_nm": 0.17, "colour_CIELAB": {"L*": 75, "a*": 3, "b*": 1, "C*": 3}, "sunlight_absorbed_by_an_opaque_piece_percent": 40, "daylight_through_a_10_nm_film_percent": 32, "width_of_hyperbolic_range_eV": 0.0, "absorption_of_a_small_sphere_in_water_um2_per_um3": {"400 to 700 nm": 20, "700 to 1350 nm": 6.1}, "mean_interband_ε2_from_800_to_2500_nm": 42}, "structure": {"cell": {"a": 7.675, "c": 3.642}, "sites": [["Ho", "4g", 0.1736, 0.6736, 0], ["Pd", "4h", 0.372, 0.872, 0.5], ["In", "2b", 0, 0, 0.5]], "relaxed_in": "r²SCAN", "starting_structure": "a calculated one from the Materials Project"}, "ground_state": {"method": "r²SCAN", "program": "our DFT code", "energy_above_hull_meV_per_atom": 0, "magnetic_order_without_4f_moments": "none"}, "notes_on_the_results": {"notes": ["The free electrons' plasma energy is 3.82 eV (3.4 across c and 4.5 along c). The plasmon is given for light polarised along c, where the crystal conducts best. That polarisation's ε₁ first rises through zero at 2.27 eV, but with an ε₂ of 10 that is too damped to count as a plasmon. The lowest zero that is sharp, or has little loss, is the plasmon at 12.89 eV.", "For light polarised along c, the ε₂ of the transitions between bands is already over 1 at 0.3 eV, the lowest energy that is looked at, so no onset is given. A clear window, in which it stays under 1 just above the plasmon, is looked for only where the plasmon lies under 5 eV.", "At 633 nm, depending on the polarisation, it reflects 51% across c and 54% along c, a contrast of 3 points.", "The absorption of a small sphere of it in water has no strong, clear peak between 0.5 and 5 eV, but rises to 89 μm² per μm³ by 5 eV. The sphere's plasmon needs ε₁ near −3.5 and a small ε₂.", "From 2.28 eV to 2.81 eV, ε₁ is negative for one polarisation and positive for another, and that is the widest of several such stretches. But to count as hyperbolic it has to be larger in size than ε₂ in both, and no such range is 0.05 eV wide. Within that stretch it comes nearest at 2.44 eV, where ε is −2.0 + 14i across c and 1.9 + 12i along c.", "The remaining notes are on the crystal's structure and ground state.", "Learned potentials relaxed some other structures of this formula and put them higher, and DFT didn't calculate them, so one may still be lower."]}, "run_times": {"this_property": ["Our DFT code, r²SCAN single point with independent-particle optics (10 atoms, 256 k-points, 102 empty bands): 24 min on 4 vCPUs (AMD EPYC)."]}}